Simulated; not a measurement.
{"formula": "BaCoGa", "space_group": "P4/nmm", "property": "Bader charges", "method": {"name": "r²SCAN+rVV10, with Bader's analysis of the density", "program": "our DFT code", "known_error": "In our tests on over 100 crystals, our DFT code's and VASP's mean charges of an element differed by 0.01 e in the median, and by about 0.3 e at most, in perchlorates, where our DFT code's match a calculation with all the electrons."}, "notes": ["A Bader charge is not an oxidation state: in a salt it's usually smaller, and in an alloy it also counts how the atoms share the space.", "Our own script averages the atoms' charges, and gives any maximum of the density on a bond between two like atoms of a non-metal or metalloid to those atoms.", "The remaining notes are on the crystal's structure and ground state.", "r²SCAN puts the magnetic metals Cr, Fe and Co too low in energy beside many of their compounds, so one that has been made can seem unstable, most of all where that element is among its competing phases.", "r²SCAN+rVV10 can give a metal moments that are too large, or that the real one lacks, and can choose the wrong order."], "caution": "Some of these results are doubtful; see the notes after them.", "structure": {"origin_choice": 2, "cell": {"a": 4.322, "c": 9.204}, "sites": [["Ba", "2c", 0.25, 0.25, 0.283], ["Co", "2a", 0.75, 0.25, 0], ["Ga", "2c", 0.25, 0.25, 0.8901]], "relaxed_in": "r²SCAN+rVV10", "starting_structure": "a calculated one from the Alexandria database"}, "values": {"mean_charges_e": null}, "ground_state": {"method": "r²SCAN+rVV10", "program": "our DFT code", "energy_above_hull_meV_per_atom": 197, "magnetic_order": "ferrimagnetic"}, "notes_on_the_results": {"notes": ["A run for this analysis departs from the ground state's: a moment differs by 0.41 μB. So one of the two isn't converged, or they are in different states. For that reason its figures, which follow, don't count as the crystal's values.", "Bader charges, in e, as each element's mean: Ba +0.99, Co −0.33 and Ga −0.66.", "The atoms' regions have mean volumes, in Å³, of: Ba 40.5, Co 16.4 and Ga 29.0."]}, "run_times": {"this_property": ["Our DFT code, r²SCAN+rVV10 single point with Bader charges (6 atoms, 512 k-points, spin-polarised): 4.5 min on 4 vCPUs (Intel Xeon)."]}}